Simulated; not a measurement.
{"material": "amorphous Si₃₃Ge₃₂Se₃₅", "family": "selector and phase-change alloys", "design": {"base": "Ge", "second": "Si", "second_percent": 33, "third": "Se", "third_percent": 35, "fourth": null, "fourth_percent": 0}, "nominal_atomic_percent": {"Ge": 32.0, "Se": 35.0, "Si": 33.0}, "method": "One cell of this glass, which learned potentials quenched from the melt and DFT then relaxed. One cell's values scatter about the glass's. The melts were cooled under a load, which was chosen to bring six trial glasses near their measured densities. So fast a quench leaves more disorder than a real glass has, and the composition may really crystallise or unmix. VASP then calculated the cells in r²SCAN+rVV10 at one k-point, without spin. A cell counts as relaxed if no force is over 0.15 eV/Å. A learned potential proposes how the ions follow a strain or a field, and directions in which it slides are pinned. That can leave one cell's modulus a fifth too high. The moduli are Voigt's averages, an upper bound. Neighbours are counted within 0.4 Å of the sum of their covalent radii but not across four-membered rings, and their means are over the atoms. The mean bond length averages each kind of bond's median. The formation energy is from the elements' crystals and molecules, whose runs had their own cutoff and k-meshes, with no correction. The electrons' responses are plain r²SCAN's. The spectrum is of independent electrons on a finer mesh, with the empty bands raised by HSE06's shift. Tauc's line is fitted where α is 100,000 to 400,000 per cm. The index is at 1550 nm, from that spectrum alone. The index leaves out the defects' absorption, below the Tauc gap or under 0.25 eV in r²SCAN. A nearly gapless cell's index can be a fifth from the others'.", "check_against_measurements": {"summary": "Against measurements on chalcogenide films and glasses, this method's mean error, and its root-mean-square error in a change, were: density 3% low and 4% (32 cases, and 1 with no value); Young's modulus 14% low and 20% (32 cases); index 7% high and 11% (18 cases); dielectric constant κ 4% high and 24% (8 cases, and 2 with no value); Tauc gap 22% low and 29% (27 cases). Over amorphous materials of all sorts, they were 1% high and 2% for 50 bond lengths, and 1% high and 13% for 53 coordination numbers. Between like materials the Tauc gap did no better than predicting no change. There were too few cases to judge dielectric constant κ. No formation energy or thermal conductivity was compared.", "properties": {"density": {"bar": "met", "least_change_taken_as_resolved": "10%"}, "Young's modulus": {"bar": "missed, with an error in a change of 20%, against a bar of 13% and 44% for predicting no change", "least_change_taken_as_resolved": "22%"}, "refractive index": {"bar": "missed, with an error in a change of 11%, against a bar of 3.5% and 22% for predicting no change", "least_change_taken_as_resolved": "13%"}, "mean bond length": {"bar": "missed, with an error in a change of 2.7% among films, against a bar of 2% and 22% for predicting no change", "least_change_taken_as_resolved": "4%"}, "mean coordination number": {"bar": "missed, with an error in a change of 13% (15% among films), against a bar of 10% and 69% for predicting no change", "least_change_taken_as_resolved": "17%"}}, "failed": {"Tauc gap, between like materials": "an error in a change of 29%, against a bar of 9% and 24% for predicting no change"}}, "atoms_in_the_cell": {"Ge": 32, "Se": 35, "Si": 33}, "density_g_per_cm3": 4.0, "youngs_modulus_gpa": 47.422, "mean_coordination": 3.3, "mean_bond_length_angstrom": 2.407, "formation_energy_ev_per_atom": -0.056, "refractive_index": 3.501, "tauc_gap_ev": 0.897, "bulk_modulus_gpa": 32.017, "shear_modulus_gpa": 18.921, "hse06_gap_between_levels_at_gamma_ev": 0.747, "failures": ["It gave no response to a field. The electrons didn't reach self-consistency."], "structure_from_the_learned_potential": {"cubic_cell_side_angstrom": 13.583, "positions_angstrom": {"Ge": [[8.716, 6.21, 7.318], [1.88, 8.632, 1.176], [4.773, 3.111, 5.104], [3.792, 9.022, 2.55], [7.559, 2.517, 7.011], [1.39, 9.195, 10.885], [11.709, 6.032, 5.544], [0.95, 4.628, 3.889], [5.568, 13.439, 0.845], [8.876, 10.124, 9.337], [10.138, 3.45, 11.036], [0.356, 6.998, 10.934], [0.116, 11.163, 10.031], [11.084, 6.443, 7.998], [2.13, 0.759, 8.233], [12.812, 6.298, 3.338], [9.026, 7.348, 0.229], [2.129, 10.188, 12.971], [10.414, 5.875, 11.812], [4.485, 6.881, 11.918], [0.739, 5.376, 12.774], [11.608, 7.314, 10.23], [5.278, 3.182, 7.537], [2.467, 0.255, 12.011], [7.781, 0.079, 7.012], [7.121, 8.38, 9.896], [6.62, 7.361, 7.701], [11.688, 12.634, 1.465], [2.682, 6.611, 0.062], [1.59, 2.913, 11.838], [3.312, 5.096, 4.691], [7.457, 3.518, 4.738]], "Se": [[6.11, 2.087, 1.576], [0.488, 12.846, 1.743], [9.349, 9.845, 3.208], [6.545, 6.045, 12.971], [5.574, 11.629, 8.821], [2.416, 11.622, 5.331], [2.282, 12.445, 9.939], [12.75, 3.729, 5.54], [10.905, 9.572, 10.578], [13.08, 9.911, 3.839], [11.001, 11.511, 13.05], [11.868, 8.377, 0.428], [4.095, 3.264, 11.043], [4.114, 5.292, 1.463], [1.117, 6.358, 7.398], [3.765, 12.747, 2.212], [11.035, 3.97, 8.6], [10.891, 13.104, 8.911], [9.315, 1.858, 13.519], [0.667, 3.437, 9.612], [9.112, 5.43, 1.759], [12.773, 0.474, 4.902], [9.36, 5.673, 5.064], [7.872, 0.314, 10.725], [7.738, 4.207, 10.374], [0.943, 3.079, 2.062], [3.577, 8.524, 6.047], [9.682, 9.853, 7.074], [12.452, 1.182, 12.011], [7.763, 12.486, 1.571], [3.1, 1.453, 4.78], [13.412, 10.776, 7.683], [5.58, 9.535, 0.938], [3.273, 8.933, 9.402], [6.456, 7.045, 4.025]], "Si": [[4.039, 11.076, 3.797], [1.095, 12.298, 13.222], [8.225, 1.277, 1.843], [4.487, 10.483, 12.697], [8.742, 4.059, 8.278], [3.276, 6.32, 6.68], [11.372, 5.07, 1.839], [4.991, 5.548, 8.077], [12.755, 12.423, 11.94], [9.087, 1.809, 3.962], [4.246, 1.725, 9.182], [4.981, 8.987, 10.946], [13.333, 8.324, 2.204], [8.633, 12.604, 9.011], [8.975, 13.313, 5.014], [12.242, 2.904, 1.994], [11.232, 11.154, 3.374], [3.497, 13.416, 6.361], [4.287, 6.733, 3.245], [5.701, 12.55, 6.676], [11.3, 11.505, 7.317], [8.016, 6.435, 11.235], [11.128, 12.516, 5.245], [5.646, 13.544, 10.173], [11.455, 1.267, 0.526], [5.844, 8.532, 5.7], [6.037, 10.854, 5.022], [3.845, 5.416, 10.101], [12.152, 6.102, 13.537], [11.508, 2.221, 4.096], [1.533, 5.543, 9.503], [7.943, 11.576, 3.795], [4.689, 12.819, 12.233]]}}, "structure_relaxed_by_dft": {"cubic_cell_side_angstrom": 13.567, "positions_angstrom": {"Ge": [[8.88, 6.265, 7.333], [1.854, 8.583, 1.142], [4.847, 3.013, 4.901], [3.766, 9.029, 2.498], [7.686, 2.55, 6.918], [1.278, 9.17, 10.886], [11.772, 6.156, 5.425], [0.98, 4.623, 3.795], [5.597, 13.385, 0.786], [8.821, 10.11, 9.314], [10.179, 3.67, 11.226], [0.279, 6.942, 10.998], [0.068, 11.194, 10.07], [11.304, 6.454, 8.05], [2.075, 0.923, 8.096], [12.809, 6.223, 3.126], [8.661, 7.142, 0.586], [2.118, 10.163, 12.93], [10.063, 6.091, 12.083], [4.413, 6.857, 11.955], [0.513, 5.292, 12.861], [11.46, 7.286, 10.357], [5.357, 3.205, 7.36], [2.432, 0.281, 12.085], [7.76, 0.087, 6.967], [7.017, 8.383, 9.809], [6.671, 7.308, 7.623], [11.678, 12.575, 1.506], [2.566, 6.511, 0.056], [2.001, 2.917, 12.084], [3.355, 5.075, 4.625], [7.632, 3.578, 4.626]], "Se": [[6.205, 2.117, 1.217], [0.522, 12.671, 1.809], [9.301, 9.785, 3.275], [6.531, 5.938, 12.894], [5.497, 11.57, 8.696], [2.4, 11.592, 5.282], [2.162, 12.603, 9.922], [12.742, 3.766, 5.479], [10.852, 9.622, 10.568], [13.009, 9.793, 3.977], [10.901, 11.581, 13.016], [11.652, 8.576, 0.638], [4.353, 3.174, 10.924], [4.075, 5.214, 1.457], [1.138, 6.101, 7.431], [3.918, 12.991, 2.442], [11.127, 3.984, 8.741], [10.848, 13.156, 8.89], [9.405, 1.725, 13.4], [0.789, 3.306, 9.92], [8.989, 4.99, 1.837], [12.755, 0.494, 4.913], [9.387, 5.775, 5.038], [7.773, 0.282, 10.691], [7.742, 4.082, 10.295], [1.025, 2.949, 2.082], [3.542, 8.461, 6.023], [9.648, 9.889, 7.043], [12.555, 1.2, 12.008], [7.818, 12.479, 1.544], [2.837, 1.624, 5.04], [13.411, 10.845, 7.71], [5.579, 9.584, 0.887], [3.141, 8.917, 9.358], [6.478, 7.076, 3.935]], "Si": [[4.046, 11.085, 3.751], [1.066, 12.26, 13.225], [8.274, 1.279, 1.753], [4.467, 10.468, 12.617], [8.856, 4.077, 8.255], [3.287, 6.239, 6.668], [11.267, 4.99, 1.699], [5.031, 5.519, 8.051], [12.7, 12.433, 11.952], [9.165, 1.811, 3.876], [4.284, 1.727, 8.987], [4.866, 8.936, 10.874], [13.287, 8.35, 2.198], [8.606, 12.583, 8.984], [8.975, 13.32, 4.954], [12.315, 2.903, 1.93], [11.206, 11.069, 3.426], [3.431, 13.389, 6.33], [4.309, 6.738, 3.17], [5.654, 12.571, 6.583], [11.278, 11.521, 7.325], [7.908, 6.384, 11.061], [11.119, 12.512, 5.233], [5.564, 13.482, 10.044], [11.521, 1.221, 0.524], [5.817, 8.501, 5.66], [6.024, 10.83, 5.003], [3.897, 5.354, 10.103], [12.045, 6.352, 0.032], [11.548, 2.254, 4.035], [1.545, 5.452, 9.596], [7.93, 11.564, 3.785], [4.638, 12.816, 12.163]]}}, "run_times": ["melt and quench on a learned NEP in LAMMPS, and an anneal on PET-MAD-S 1.6, 6 runs (100 atoms): 1,029 to 1,521 s each on 4 vCPUs (AMD EPYC).", "r²SCAN+rVV10 relaxation in VASP, 6 runs (100 atoms): 286 to 1,026 s each on 16 vCPUs (AMD EPYC).", "r²SCAN response to a field in VASP, with no result: 5,083 s on 16 vCPUs (AMD EPYC).", "r²SCAN+rVV10 elastic constants in VASP, 6 runs (100 atoms): 559 to 1,486 s each on 16 vCPUs (AMD EPYC, Intel Xeon).", "HSE06 levels in VASP, 4 runs (100 atoms): 122 to 152 s each on 16 vCPUs (AMD EPYC).", "r²SCAN optical spectrum in VASP, 4 runs (100 atoms): 481 to 720 s each on 16 vCPUs (AMD EPYC).", "r²SCAN response to a field in VASP, 3 runs (100 atoms): 771 to 2,240 s each on 16 vCPUs (AMD EPYC, Intel Xeon).", "r²SCAN+rVV10 force constants in VASP, 3 runs (100 atoms): 390 to 545 s each on 16 vCPUs (AMD EPYC)."]}